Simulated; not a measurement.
{"formula": "LaNbIr2Al", "space_group": "I-4m2", "property": "electric field gradients and quadrupole couplings", "method": {"name": "r²SCAN", "program": "dft", "known_error": "These runs use's own PAW data, which differ from the ground state's."}, "notes": ["The gradients are for atoms at rest. Vzz is the tensor's principal value of largest size. A coupling is the size of eQVzz/h, for the isotope's tabulated quadrupole moment Q (Stone, IAEA, INDC(NDS)-0833, 2021).", "Spin–orbit coupling is left out, which can move the gradients at and beside Ir. In our tests it moved some heavy elements' by next to nothing, and Bi's in Bi₂Se₃ by over half."], "caution": "Some of these results are doubtful; see the notes after them.", "values": {"sites": {"La": {"Vzz_1e21_V_per_m2": 12.5, "asymmetry": 0.0, "isotope": "139La", "quadrupole_coupling_size_MHz": 62.3, "highest_NQR_line_MHz": 13.4}, "Nb": {"Vzz_1e21_V_per_m2": 4.54, "asymmetry": 0.0, "isotope": "93Nb", "quadrupole_coupling_size_MHz": 35.1, "highest_NQR_line_MHz": 5.85}, "Ir": {"Vzz_1e21_V_per_m2": 18.1, "asymmetry": 0.48, "Vzz_axis": "at right angles to c", "isotope": "191Ir", "quadrupole_coupling_size_MHz": 357, "highest_NQR_line_MHz": 185}, "Al": {"Vzz_1e21_V_per_m2": 0.44, "asymmetry": 0.0, "isotope": "27Al", "quadrupole_coupling_size_MHz": 1.56, "highest_NQR_line_MHz": 0.468}}}, "structure": {"cell": {"a": 4.23, "c": 11.151}, "sites": [["La", "2a", 0, 0, 0], ["Nb", "2c", 0, 0.5, 0.25], ["Ir", "4e", 0, 0, 0.384], ["Al", "2d", 0, 0.5, 0.75]], "relaxed_in": "r²SCAN", "starting_structure": "a calculated one from the Alexandria database"}, "ground_state": {"method": "r²SCAN", "program": "dft", "energy_above_hull_meV_per_atom": 9, "magnetic_order": "none"}, "notes_on_the_results": {"notes": ["By Löwdin's projections in the DFT code, Ir's d orbitals hold 7.99 electrons, and dxy + dx²−y² − (dxz + dyz)/2 − dz² is +0.02, with z along the axis of Vzz. These counts move charge from anions to cations, so they compare only between sites with like neighbours, and to about 0.03 electron. A positive imbalance makes Vzz more positive, but uneven p orbitals, which aren't counted, often outweigh it.", "The gradient at Ir is less sure than the known error says.", "At La, Nb and Al, a coarser mesh of k-points may change the gradient by up to a quarter, or by 0.04 × 10²¹ V/m² where it is small."]}, "run_times": {"this_property": ["r²SCAN single point with electric field gradients (5 atoms, 4,000 k-points): 56 s on 4 vCPUs (Intel Xeon).", "r²SCAN single point with electric field gradients on a coarser k-mesh as a check (5 atoms, 1,944 k-points): 81 s on 4 vCPUs (Intel Xeon).", "r²SCAN single point (5 atoms, 864 k-points): 17 s on 4 vCPUs (AMD EPYC).", "Together these used 10 vCPU-minutes."]}}